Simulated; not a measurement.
{"formula": "K3Cd2PuO6", "space_group": "C2/m", "property": "band gap", "method": {"name": "HSE06, without phonons or spin–orbit coupling", "program": "dft", "known_error": "We have no test on such magnets, and in our tests on four magnetic dioxides of actinides HSE06 missed the measured gap by 0.3 eV on average."}, "notes": ["Whether the gap is direct is judged in the zone of the magnetic cell, which is twice as large as the crystal's primitive cell and folds its bands.", "Spin–orbit coupling, which is left out, splits a partly filled f shell, and may change this gap markedly.", "The remaining notes are on the crystal's structure and ground state.", "A partly filled 5f shell has several states in r²SCAN, and a calculation can end in one that is up to 0.1 eV per atom above the lowest, with another gap and another ranking of the magnetic orders.", "r²SCAN puts the filled 5f levels of plutonium too high and the empty ones too low, so the real gap may be much wider than r²SCAN's, as it was by 1.5 to 2 eV in our tests of three dioxides.", "r²SCAN can choose the wrong magnetic order, or give one to a crystal that really has none."], "caution": "The crystal's structure or ground state is in some doubt; see the notes after the results.", "structure": {"cell": {"a": 5.869, "b": 10.213, "c": 6.464, "beta": 107.21}, "sites": [["K", "2a", 0, 0, 0], ["K", "4g", 0, 0.3233, 0], ["Cd", "4h", 0, 0.1665, 0.5], ["Pu", "2d", 0, 0.5, 0.5], ["O", "4i", 0.2614, 0, 0.6985], ["O", "8j", 0.2199, 0.3463, 0.6943]], "relaxed_in": "r²SCAN", "starting_structure": "a calculated one from the Alexandria database"}, "values": {"band_gap_eV": 2.92, "gap_type": "indirect", "least_direct_gap_eV": 2.97, "band_gap_with_spin_orbit_eV": null}, "ground_state": {"method": "r²SCAN", "program": "dft", "energy_above_hull_meV_per_atom": 4, "band_gap_eV": 1.28, "band_gap_with_spin_orbit_eV": 1.27, "magnetic_order": "antiferromagnetic"}, "notes_on_the_results": {"notes": ["HSE06 with spin–orbit coupling isn't set up here for magnets. The change that the coupling makes in r²SCAN would leave a gap of 2.91 eV, but what it does to this partly filled shell there needn't hold in HSE06.", "The remaining notes are on the crystal's structure and ground state.", "The ground state's moments on plutonium are the spins alone, without the orbital moments that spin–orbit coupling brings. The real moments on plutonium, and their order, may be quite different, or they may vanish."]}, "run_times": {"this_property": ["HSE06 single point with band energies, 2 runs (24 atoms, 24 k-points, bands at 5 k-points, spin-polarised): 39 to 63 min each on 16 vCPUs.", "PBEsol+U single point, 2 runs (24 atoms, 8 k-points, spin-polarised): 10 to 38 s each on 4 vCPUs (AMD EPYC).", "PBEsol+U search for the lowest filling of the orbitals (24 atoms, 8 k-points, spin-polarised, light settings): 56 s on 4 vCPUs (AMD EPYC).", "HSE06 single point with band energies, with its SCF unconverged (24 atoms, 24 k-points, bands at 5 k-points, spin-polarised): 5.6 min on 16 vCPUs (Intel Xeon).", "Together these used 29 vCPU-hours."]}}